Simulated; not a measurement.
{"formula": "InAlP2", "space_group": "P-4m2", "property": "point defect", "of": {"defect": "Mg on In's site"}, "method": {"name": "r²SCAN supercell at one k-point, searched from several starting structures in PBEsol, corrected for its size, and set against HSE06's band edges, with the energies of the states that are stable or nearly so from a larger supercell of 96 atoms", "program": "VASP 6.6.1, with our DFT code for the band edges and the permittivity, and pydefect 0.10.1 for the correction", "known_error": "Twenty-four acceptors' levels were 0.26 eV from measured ones on average, and mostly too deep; formation energies were 0.5 eV off for Schottky and Frenkel pairs, nearly all in halides, and a like calculation of neutral oxygen vacancies was 0.8 eV off; those tests had no larger supercell, with which 21 acceptors' error fell from 0.22 to 0.16 eV."}, "notes": ["Charges from +1 to −1 were calculated, in a supercell of 48 atoms whose images lie 10.6 Å apart. There, at one mean-value k-point, away from Γ, VASP relaxed eight defect structures with PBEsol, and then, with r²SCAN, the best at each charge that the defect held. A relaxation stops, often at its first step in the second functional, once it is predicted to gain under 4 meV more in the first or 8 meV in the second, and that gain is counted. One that runs out of steps may have up to 50 meV left. The size correction (after Kumagai and Oba) uses a static permittivity of 10.9.", "The remaining notes are on the crystal's structure and ground state.", "The gap in r²SCAN is typically 20 to 30% too narrow, by our tests."], "caution": "Some of these results are doubtful; see the notes after them.", "values": {"host_band_gap_eV": 2.27, "stable_charges": [0, -1], "transition_levels": [{"charges": "0/-1", "above_valence_band_eV": 0.07, "below_conduction_band_eV": 2.2, "kind": "probably a shallow acceptor"}], "formation_energy_with_fermi_level_at_valence_band_top_eV": {"+1": 1.93, "0": 1.38, "-1": 1.45}, "formation_energy_with_fermi_level_in_mid_gap_eV": 0.31, "growth_for_these_energies": {"favours_the_defect": "most", "chemical_potentials_from_elements_at_0_K_eV": {"Mg": -1.25, "In": -0.57}, "in_equilibrium_with": ["the phases into which the crystal would decompose, in its place", "solid AlP from the Materials Project", "solid Mg₃P₂ from the Materials Project", "solid MgP₄ from the Materials Project"]}, "unpaired_electrons": {"0": 1, "-1": 0}}, "structure": {"cell": {"a": 4.017, "c": 5.693}, "sites": [["In", "1a", 0, 0, 0], ["Al", "1c", 0.5, 0.5, 0.5], ["P", "2g", 0, 0.5, 0.2725]], "relaxed_in": "r²SCAN", "starting_structure": "a calculated one, made by putting other elements into a structure from the Materials Project or the Crystallography Open Database and relaxing it with the learned potential PET-OMat"}, "ground_state": {"method": "r²SCAN", "program": "our DFT code", "energy_above_hull_meV_per_atom": 14, "magnetic_order": "none"}, "notes_on_the_results": {"notes": ["Aligned by the mean electrostatic potential, HSE06's valence-band top lies 0.28 eV below r²SCAN's, and its conduction-band bottom 0.08 eV above r²SCAN's, whose gap is 1.92 eV with the supercell's settings. Unless it is said below, a deep level stays put while those edges move, so its depth changes by that edge's shift.", "With r²SCAN, VASP also relaxed the states that are stable or nearly so in a larger supercell, of 96 atoms whose images lie 13.9 Å apart, and corrected them likewise. That changed their energies by −0.13 eV at 0 and 0.00 eV at −1. The results include those changes, while the structures and any other state's energy are the first cell's. Counting from the valence-band top, the first cell alone gave (0/−1) shallow, about 0.057 eV from the valence-band top by a hydrogen-like model.", "At a charge of 0 the hole has a wide orbital made of the band's own states, so that hole's energy is counted from the valence-band top, and moves with it from r²SCAN to HSE06.", "At a charge of −1, it has 4 P at 2.51 Å, where In had 4 P at 2.54 Å. At a charge of 0, with one unpaired electron and 65% of the atoms' spin on four P, it has 4 P at 2.49 to 2.58 Å, where In had 4 P at 2.54 Å.", "At a charge of +1 it or the atoms near it can rearrange, but the best such structure that was found misses being stable by 0.55 eV where it comes nearest: it has 4 P at 2.41 to 2.54 Å, where In had 4 P at 2.54 Å, and lies 0.5 Å off the site, and 2 P atoms have moved 0.8 to 0.9 Å off their sites.", "These energies put the crystal 14 meV per atom above its competing phases of other formulas, which is within the functional's error, so it is taken as level with them, which narrows the chemical potentials' range or fixes them.", "With the Fermi level less than 0.82 eV below the conduction-band bottom its energy is below zero, so it would form until it had pushed the Fermi level back.", "The level (0/−1) is probably shallow, since nearly all of its depth is the correction for the cell's size. Only the nearest neighbours are listed, so longer bonds may be left out.", "The remaining notes are on the crystal's structure and ground state.", "Another structure of this formula, one from Alexandria in space group I-42d, lies 14 meV per atom below the crystal."]}, "run_times": {"this_property": ["Our DFT code, r²SCAN single point (4 atoms, 96 k-points): 8 s on 4 vCPUs (Intel Xeon Platinum 8259CL).", "Our DFT code, HSE06 single point with band energies (4 atoms, 108 k-points, bands at 2 k-points): 9 s on 16 vCPUs (AMD EPYC).", "Our DFT code, r²SCAN single point with band energies (4 atoms, 245 k-points, bands at 4 k-points): 7 s on 4 vCPUs (AMD EPYC 7R43).", "Our DFT code, r²SCAN DFPT Γ-point phonons, permittivity and Born charges with their ground state (4 atoms, 150 k-points, 700-point k-mesh for the density and further k-points of its own for the field's response): 51 s on 4 vCPUs (Intel Xeon).", "pydefect, finite-size charge corrections, 8 runs: 2 s each on 4 vCPUs (AMD EPYC), summing to 16 s.", "Its runs, timed or not, include those on the perfect crystal, and any on an element, but not those behind its hull of competing phases."]}}